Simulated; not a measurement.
{"formula": "ScRuIrGa", "space_group": "Pmmm", "property": "plasma frequency and Fermi velocity", "method": {"name": "r²SCAN", "program": "The DFT code and BoltzTraP2 26.3.1", "known_error": "In our tests on 28 metals, its plasma frequencies missed the measured ones by 13% in the median and were mostly too high, most of all in the magnets Fe and FeSn, at 1.7 and 2.6 times the measured."}, "notes": ["BoltzTraP2 interpolated the bands from 528 irreducible k-points. The sums over the Fermi surface are at 300 K, without spin–orbit coupling. The plasma frequency is Drude's, unscreened. All electrons are taken to have one mean free path λ, which isn't calculated. Correlations that make electrons heavier are left out."], "structure": {"cell": {"a": 3.178, "b": 4.302, "c": 4.344}, "sites": [["Sc", "1a", 0, 0, 0], ["Ru", "1f", 0.5, 0.5, 0], ["Ir", "1d", 0.5, 0, 0.5], ["Ga", "1g", 0, 0.5, 0.5]], "relaxed_in": "r²SCAN", "starting_structure": "a calculated one from the Alexandria database"}, "values": {"plasma_frequency_eV": 5.38, "rms_fermi_velocity_1e5_m_per_s": 6.66, "resistivity_times_mean_free_path_1e-16_ohm_m2": 11.5, "lowest_plasma_frequency_eV": 5.14, "highest_plasma_frequency_eV": 5.78, "resistivity_times_mean_free_path_along_best_axis_1e-16_ohm_m2": 9.92, "resistivity_times_mean_free_path_along_worst_axis_1e-16_ohm_m2": 12.7}, "ground_state": {"method": "r²SCAN", "program": "dft", "energy_above_hull_meV_per_atom": 15, "magnetic_order": "none"}, "notes_on_the_results": {"notes": ["The plasma frequency is 5.78 eV along a, 5.20 along c and 5.14 along b, with a root mean square of 5.38. On their own k-mesh, these sums have 0.37 states per eV and atom at the Fermi level.", "The resistivity times λ is 9.92 × 10⁻¹⁶ Ω m² along a, 12.4 along c and 12.7 along b, with a harmonic mean of 11.5."]}, "run_times": {"this_property": ["r²SCAN single point with band energies, 3 runs (4 atoms, 756 k-points): from 10 s (bands at 216 k-points) to 15 s (bands at 528 k-points) on 4 vCPUs (AMD EPYC), summing to 36 s.", "BoltzTraP2, band interpolation and Boltzmann transport, 2 runs (4 atoms, 4 bands): 9 s (216 irreducible k-points) and 9 s (528 irreducible k-points) on 4 vCPUs (AMD EPYC).", "Together these used 3.6 vCPU-minutes."]}}